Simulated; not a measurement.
{"subject": "Diffusion of one Zr adatom at an A step (with a square microfacet) of Zn(0001)", "series": ["Adatoms at an A step (with a square microfacet) of Zn(0001), in which the adatom changes", "Zr adatoms at an A step (with a square microfacet) of metals' close-packed faces, in which the substrate's metal changes"], "substrate": "The cell has Zn₁₀₈ and one adatom, in 7.78 × 18.63 Å at 90°, and is 25.7 Å high. It was cut from the hcp crystal (a = 2.594 Å in r²SCAN+rVV10, and r²SCAN+rVV10's c/a of 1.881), with close-packed rows along x, and its lowest 54 atoms are held. The slab is the vicinal (1 0 -1 8) face, whose straight steps have no kinks and lie only four or five rows apart. The clean slab was relaxed in each semilocal method, also from one random shake, which found nothing lower by over 0.02 eV. No other reconstruction was tried, whatever the real face does.", "method": {"r²SCAN+rVV10": "Plane-wave PAW in the DFT code, with a cutoff of 450 eV (the middle of a smooth one), 4 × 2 k-points shifted off Γ, Gaussian smearing of 0.15 eV extrapolated to zero, and a dipole correction. Spin is collinear, with a free moment. Each site and saddle is converged to 0.03 eV/Å on DFT's own forces, and each saddle's DFT curvature along its path is negative or nearly zero, unless a doubt says otherwise. Forces had an SCF tolerance of 1e-6 eV an atom, which is looser than the default. Each energy had the default, and the program's search for lower electronic states.", "PBEsol": "Converged in the same way at its own lattice constant (+0.1%), with a cutoff of 420 eV. Its points began at r²SCAN+rVV10's, and it had no search of its own for other sites or paths.", "RPBE": "Converged in the same way at its own lattice constant (+3.2%), with a cutoff of 420 eV. r²SCAN+rVV10's points didn't give its barriers, so it had a search of its own, from those paths.", "search": "The learned potential PET-MAD-S v1.6.0 and then PET-OMAD-S v1.0.0, corrected to this case's 7 r²SCAN+rVV10 points, proposed the structures. From 18 unlike places it found 1 site and traced 0 paths between sites. Exchange with the surface's atoms isn't covered. Every energy here is DFT's, but which sites a saddle joins, and the stability of each point in other directions, rest on that corrected potential.", "left_out": "The energies have no zero-point or thermal part, and no spin–orbit coupling. The cell is neutral, and the surface has no defects but those named."}, "known_errors": ["Against 5 measured barriers along steps, r²SCAN+rVV10's median error is 35% (0.27 eV), and against 10 measured Ehrlich–Schwoebel barriers it is 0.15 eV (120% of their mean size), with 0.68 eV the worst. PBEsol's are 39% and 136%, and RPBE's 30% and 98%. Always guessing the median measured value would err by 18% and 0.05 eV (44%), so both miss our marks. It was noticed afterwards that one measured descent probably counts from a trap at the step's brink. Counted so, r²SCAN+rVV10's median error falls to 0.10 eV (85%), which still misses. Real steps have kinks, at which descent can be easier. On flat faces, mostly of metals, r²SCAN+rVV10's barriers have a median error of 26% against 87 measurements, which misses our mark of 20%.", "Against 26 measured adsorption energies of metal atoms, nearly all on metals, r²SCAN+rVV10's median error is 26% (0.53 eV; always guessing the measured median gives 15%), and it binds too strongly in 21. That misses our mark of 10%.", "A harder search from other starts, begun on another potential, was made for 7 random cases of this sort (1 slower one had not ended, and may do worse). It changed none of 27 barriers by over 0.03 eV, and 1 more had a value in only one of the searches. Rearranged structures are only met by chance, and it met one over 0.1 eV below the usual search's lowest in none of those cases.", "In 4 random cases at steps, one more layer with a finer k-mesh and more vacuum changed barriers by a mean of 0.02 eV (4% of their mean size) and at most 0.05 eV, and adsorption energies by a mean of 0.01 eV (1% or less of their mean size) and at most 0.01 eV. It changed one case's Ehrlich–Schwoebel barriers by more, from +0.09 to -0.06 eV by a hop, and from -0.07 to -0.16 by exchange. Wider terraces weren't tried. "], "meanings": "An adsorption energy is from the clean slab and the free atom, and is negative where the atom binds. The terrace's hop runs along the step, between the first and second rows behind the edge's own. A barrier for descending counts from the lowest site at the brink, or from the terrace's if the brink has none. An Ehrlich–Schwoebel barrier is the descent's saddle less that of the terrace's hop. In an exchange the adatom takes the place of an atom of the edge, and pushes it out to the step's foot. Exchange on the terrace and along the foot isn't covered, though on some (100) faces it is the terrace's easier move.", "energies_eV": {"adsorption energy in the rearranged structure": {"r²SCAN+rVV10": -5.202, "PBEsol": -6.017}}, "not_found": ["r²SCAN+rVV10 has no barrier for hopping on the terrace, as its search found no stable site or no path for that.", "RPBE has no barrier for hopping on the terrace, as its search found no stable site or no path for that.", "r²SCAN+rVV10 has no barrier for hopping along the step's foot, as its search found no stable site or no path for that.", "RPBE has no barrier for hopping along the step's foot, as its search found no stable site or no path for that.", "r²SCAN+rVV10 has no barrier for descending by a hop, as its search found no stable site or no path for that.", "RPBE has no barrier for descending by a hop, as its search found no stable site or no path for that."], "agreement_between_methods": ["They agree on the sign of each energy that more than one of them gives."], "sites_and_saddles_in_r²SCAN+rVV10": {"rearranged structure": {"nearest_neighbours_A": "1 Zn at 2.59, 1 Zn at 2.63, 1 Zn at 2.64, 2 Zn at 2.90, 4 Zn at 2.97", "distance_beyond_the_edge's_row_A": -0.86, "height_over_the_edge's_row_A": -0.13, "most_displaced_atom_of_the_slab": "Zn, by 2.23 Å, with its neighbours 1 Zr at 2.59 Å", "adatom's_Bader_charge_e": 1.28, "adatom's_Hirshfeld_moment_muB": 0.0, "change_in_the_work_function_eV": -0.19, "atoms_around_the_adatom_A": "Zr 0.00 0.00 0.00; Zn 0.00 1.80 1.86; Zn 0.00 1.26 -2.30; Zn 0.00 -2.22 1.43; Zn 2.59 -1.30 0.18; Zn -2.59 -1.30 0.18; Zn 2.59 1.06 0.99; Zn -2.59 1.06 0.99; Zn 1.28 -1.32 -2.34; Zn -1.28 -1.32 -2.34; Zn -1.28 2.80 -0.50; Zn 1.28 2.80 -0.50; Zn 2.57 0.85 -1.77; Zn -2.57 0.85 -1.77; Zn 1.29 -3.37 -0.55; Zn -1.29 -3.37 -0.55"}}, "clean_surface": {"work_function_eV": {"r²SCAN+rVV10": 4.3, "PBEsol": 4.27, "RPBE": 3.96}}, "free_atom": {"moment_muB": {"r²SCAN+rVV10": 4.0, "PBEsol": 4.0, "RPBE": 2.0}, "note": "Each is that method's lowest state, while the real atom has 2 unpaired electrons (by ASE's table)."}, "run_times": ["r²SCAN+rVV10 relaxation of a bulk metal in the DFT code (2 atoms): 10 s on 8 vCPUs (AMD EPYC).", "r²SCAN+rVV10 relaxation of a clean slab (108 atoms): 30 s on one H100.", "search for sites and paths on the learned potential PET-MAD-S v1.6.0 (109 atoms): 1,888 s on 8 vCPUs (AMD EPYC).", "r²SCAN+rVV10 single points that steer the search in the DFT code, 3 runs (109 atoms): 13 to 25 s each on one H100.", "search for sites and paths on the learned potential PET-OMAD-S v1.0.0, corrected to the DFT points so far, 4 runs (109 atoms): 37 to 130 s each on 8 vCPUs (AMD EPYC, Intel Xeon).", "r²SCAN+rVV10 points that settle a minimum, and its search for lower states, in the DFT code (109 atoms): 37 s on one H100.", "r²SCAN+rVV10 single point of a clean slab, with the search for lower states, in the DFT code (108 atoms): 27 s on one H100.", "r²SCAN+rVV10 states of a free atom in the DFT code (1 atoms): 291 s on 8 vCPUs (AMD EPYC).", "PBEsol relaxation of a bulk metal in the DFT code (2 atoms): 8 s on 8 vCPUs (AMD EPYC).", "PBEsol relaxation of a clean slab, 2 runs (108 atoms): 9 to 20 s each on one H100.", "PBEsol single point of a clean slab, with the search for lower states, in the DFT code (108 atoms): 20 s on one H100.", "PBEsol states of a free atom in the DFT code (1 atoms): 100 s on 8 vCPUs (AMD EPYC).", "PBEsol points that settle a minimum, and its search for lower states, in the DFT code (109 atoms): 42 s on one H100.", "RPBE relaxation of a bulk metal in the DFT code (2 atoms): 8 s on 8 vCPUs (AMD EPYC).", "RPBE relaxation of a clean slab, 2 runs (108 atoms): 11 to 21 s each on one H100.", "RPBE single point of a clean slab, with the search for lower states, in the DFT code (108 atoms): 20 s on one H100.", "RPBE states of a free atom in the DFT code (1 atoms): 22 s on 8 vCPUs (AMD EPYC).", "RPBE points that settle a minimum, and its search for lower states, in the DFT code (109 atoms): 68 s on one H100."]}